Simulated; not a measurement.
{"series": "A molecule breaks one of a surface atom's bonds (the etchant: HF; the surface: amorphous Si₂N₂O with 1.7 NH₂, 3.4 OH and 3.4 NH per nm²; the site: 2; the bond: to *O (a back bond); the atom's end groups: F; the atom's bonds to the solid: 3)", "what_changes": "the proton's relay", "about": "These values are gathered from the members' own records, and the series may have further members that aren't given here. A pair of members is compared in the methods that have both. The methods disagree on it if two put it in opposite orders, each by more than any stated margin, and it's otherwise too close to tell if one is within that margin. Signs are counted likewise. A percentage is null where the mean size is within the margin. Agreement between methods doesn't show that they're right.", "quantities": [{"quantity": "the barrier from the lowest earlier minimum on the surface to the saddle, in eV", "methods_and_checks": ["Plane-wave PAW DFT on slabs in VASP 6.6.1, with no zero-point terms. A learned potential proposed the structures, r²SCAN+rVV10 converged them, and any other method is a single point on those. Where 17 saddles from the same search were set against experiments, mostly for small molecules on silicon and metals, r²SCAN+rVV10's energy from the gas was off by 0.38 eV on average (70% of their mean size), and too low in 16. Against seven measured activation energies of eliminations from silanes, halodisilanes and germanes in the gas, r²SCAN+rVV10 with zero-point terms was off by 0.18 eV on average (8%), and missed our mark on the changes between like reactions (0.28 eV off, or about 100% of their mean size). On those molecules ωB97M-V (7%) and CCSD(T) (5%) met our marks. The highest step of one atom's removal didn't predict the measured activation energies of eight whole etches of Si and SiO₂, and missed our mark. Three of those, all by halogens or their atoms, had a stage for which no path to a stable product was found, and the other five were off by 0.8 eV on average (about 80%). These checks, and any counts of repeated searches, are from calculations in our DFT code, another code. The quickest 26 of 28 steps that were searched afresh in both codes had the same sort of outcome, though in one a search found only a part of the path. Their r²SCAN+rVV10 barriers and other energies differed by a mean 0.018 eV (under 2%), and by at most 0.05 eV but for two reaction energies (0.13 and 0.28 eV), whose searches probably found different products. The other 2 weren't compared. RPBE has no dispersion term, so can put a state that dispersion binds, as it does a large adsorbed molecule, far too high. The methods' agreement is therefore also counted without it."], "members": [{"member": "HF", "note": "Its own record lists a doubt.", "r²SCAN+rVV10": 1.08, "HSE06-D3(BJ)": 1.25, "rev-vdW-DF2": 1.18, "RPBE": 1.52}, {"member": "H₂O", "note": "Its own record lists a doubt. Its path passes a lower adduct in which the bond stays as a dative one (intermediate 2, 0.18 eV below the product in r²SCAN+rVV10 with the relay still bound, and perhaps far less without it), and like steps that are written as additions stop at that adduct.", "r²SCAN+rVV10": 0.92, "HSE06-D3(BJ)": 1.03, "rev-vdW-DF2": 0.99, "RPBE": 1.35}, {"member": "NH₃", "note": "Only a later part of the step has a saddle. In its adsorbed complex a proton is shared or has passed to a base."}, {"member": "a group of the surface", "note": "Its own record lists a doubt. Its saddle is very loose, or another motion's.", "r²SCAN+rVV10": 1.88, "HSE06-D3(BJ)": 2.0, "rev-vdW-DF2": 1.77, "RPBE": 1.98}, {"member": "none", "note": "Its own record lists a doubt.", "r²SCAN+rVV10": 1.1, "HSE06-D3(BJ)": 1.2, "rev-vdW-DF2": 1.09, "RPBE": 1.29}], "agreement": {"margin": 0.03, "all methods but RPBE": {"on_each_member's_sign": {"agree": 4, "disagree": 0}, "on_each_pair's_order": {"agree": 5, "disagree": 0, "too_close_to_tell": 1}}, "all methods": {"on_each_member's_sign": {"agree": 4, "disagree": 0}, "on_each_pair's_order": {"agree": 4, "disagree": 1, "too_close_to_tell": 1}}, "HSE06-D3(BJ) against r²SCAN+rVV10": {"on_each_member's_sign": {"agree": 4, "disagree": 0}, "on_each_pair's_order": {"agree": 5, "disagree": 0, "too_close_to_tell": 1}, "mean_difference": 0.125, "mean_absolute_difference_as_percent_of_the_mean_size": 10.0, "mean_absolute_difference_in_changes_between_members_as_percent_of_their_mean_size": 7.6}, "rev-vdW-DF2 against r²SCAN+rVV10": {"on_each_member's_sign": {"agree": 4, "disagree": 0}, "on_each_pair's_order": {"agree": 5, "disagree": 0, "too_close_to_tell": 1}, "mean_difference": 0.0125, "mean_absolute_difference_as_percent_of_the_mean_size": 5.8, "mean_absolute_difference_in_changes_between_members_as_percent_of_their_mean_size": 24.5}, "RPBE against r²SCAN+rVV10": {"on_each_member's_sign": {"agree": 4, "disagree": 0}, "on_each_pair's_order": {"agree": 4, "disagree": 1, "too_close_to_tell": 1}, "mean_difference": 0.29, "mean_absolute_difference_as_percent_of_the_mean_size": 23.3, "mean_absolute_difference_in_changes_between_members_as_percent_of_their_mean_size": 43.4}}}, {"quantity": "the largest rise on the whole way from the reactants to the products, any desorption included, in eV", "methods_and_checks": ["Plane-wave PAW DFT on slabs in VASP 6.6.1, with no zero-point terms. A learned potential proposed the structures, r²SCAN+rVV10 converged them, and any other method is a single point on those. Where 17 saddles from the same search were set against experiments, mostly for small molecules on silicon and metals, r²SCAN+rVV10's energy from the gas was off by 0.38 eV on average (70% of their mean size), and too low in 16. Against seven measured activation energies of eliminations from silanes, halodisilanes and germanes in the gas, r²SCAN+rVV10 with zero-point terms was off by 0.18 eV on average (8%), and missed our mark on the changes between like reactions (0.28 eV off, or about 100% of their mean size). On those molecules ωB97M-V (7%) and CCSD(T) (5%) met our marks. The highest step of one atom's removal didn't predict the measured activation energies of eight whole etches of Si and SiO₂, and missed our mark. Three of those, all by halogens or their atoms, had a stage for which no path to a stable product was found, and the other five were off by 0.8 eV on average (about 80%). These checks, and any counts of repeated searches, are from calculations in our DFT code, another code. The quickest 26 of 28 steps that were searched afresh in both codes had the same sort of outcome, though in one a search found only a part of the path. Their r²SCAN+rVV10 barriers and other energies differed by a mean 0.018 eV (under 2%), and by at most 0.05 eV but for two reaction energies (0.13 and 0.28 eV), whose searches probably found different products. The other 2 weren't compared. RPBE has no dispersion term, so can put a state that dispersion binds, as it does a large adsorbed molecule, far too high. The methods' agreement is therefore also counted without it."], "members": [{"member": "HF", "note": "Its own record lists a doubt.", "r²SCAN+rVV10": 1.08, "HSE06-D3(BJ)": 1.25, "rev-vdW-DF2": 1.18, "RPBE": 1.52}, {"member": "H₂O", "note": "Its own record lists a doubt. Its path passes a lower adduct in which the bond stays as a dative one (intermediate 2, 0.18 eV below the product in r²SCAN+rVV10 with the relay still bound, and perhaps far less without it), and like steps that are written as additions stop at that adduct. It includes the relay's own desorption.", "r²SCAN+rVV10": 1.1, "HSE06-D3(BJ)": 1.15, "rev-vdW-DF2": 1.13, "RPBE": 1.35}, {"member": "NH₃", "note": "Only a later part of the step has a saddle. In its adsorbed complex a proton is shared or has passed to a base."}, {"member": "a group of the surface", "note": "Its own record lists a doubt. Its saddle is very loose, or another motion's.", "r²SCAN+rVV10": 1.88, "HSE06-D3(BJ)": 2.0, "rev-vdW-DF2": 1.77, "RPBE": 1.98}, {"member": "none", "note": "Its own record lists a doubt.", "r²SCAN+rVV10": 1.1, "HSE06-D3(BJ)": 1.2, "rev-vdW-DF2": 1.09, "RPBE": 1.29}], "agreement": {"margin": 0.03, "all methods but RPBE": {"on_each_member's_sign": {"agree": 4, "disagree": 0}, "on_each_pair's_order": {"agree": 3, "disagree": 1, "too_close_to_tell": 2}}, "all methods": {"on_each_member's_sign": {"agree": 4, "disagree": 0}, "on_each_pair's_order": {"agree": 3, "disagree": 1, "too_close_to_tell": 2}}, "HSE06-D3(BJ) against r²SCAN+rVV10": {"on_each_member's_sign": {"agree": 4, "disagree": 0}, "on_each_pair's_order": {"agree": 3, "disagree": 0, "too_close_to_tell": 3}, "mean_difference": 0.11, "mean_absolute_difference_as_percent_of_the_mean_size": 8.5, "mean_absolute_difference_in_changes_between_members_as_percent_of_their_mean_size": 15.8}, "rev-vdW-DF2 against r²SCAN+rVV10": {"on_each_member's_sign": {"agree": 4, "disagree": 0}, "on_each_pair's_order": {"agree": 3, "disagree": 0, "too_close_to_tell": 3}, "mean_difference": 0.0025, "mean_absolute_difference_as_percent_of_the_mean_size": 4.8, "mean_absolute_difference_in_changes_between_members_as_percent_of_their_mean_size": 27.9}, "RPBE against r²SCAN+rVV10": {"on_each_member's_sign": {"agree": 4, "disagree": 0}, "on_each_pair's_order": {"agree": 3, "disagree": 0, "too_close_to_tell": 3}, "mean_difference": 0.245, "mean_absolute_difference_as_percent_of_the_mean_size": 19.0, "mean_absolute_difference_in_changes_between_members_as_percent_of_their_mean_size": 45.0}}}, {"quantity": "the saddle's energy from the gas, in eV", "methods_and_checks": ["Plane-wave PAW DFT on slabs in VASP 6.6.1, with no zero-point terms. A learned potential proposed the structures, r²SCAN+rVV10 converged them, and any other method is a single point on those. Where 17 saddles from the same search were set against experiments, mostly for small molecules on silicon and metals, r²SCAN+rVV10's energy from the gas was off by 0.38 eV on average (70% of their mean size), and too low in 16. Against seven measured activation energies of eliminations from silanes, halodisilanes and germanes in the gas, r²SCAN+rVV10 with zero-point terms was off by 0.18 eV on average (8%), and missed our mark on the changes between like reactions (0.28 eV off, or about 100% of their mean size). On those molecules ωB97M-V (7%) and CCSD(T) (5%) met our marks. The highest step of one atom's removal didn't predict the measured activation energies of eight whole etches of Si and SiO₂, and missed our mark. Three of those, all by halogens or their atoms, had a stage for which no path to a stable product was found, and the other five were off by 0.8 eV on average (about 80%). These checks, and any counts of repeated searches, are from calculations in our DFT code, another code. The quickest 26 of 28 steps that were searched afresh in both codes had the same sort of outcome, though in one a search found only a part of the path. Their r²SCAN+rVV10 barriers and other energies differed by a mean 0.018 eV (under 2%), and by at most 0.05 eV but for two reaction energies (0.13 and 0.28 eV), whose searches probably found different products. The other 2 weren't compared. RPBE has no dispersion term, so can put a state that dispersion binds, as it does a large adsorbed molecule, far too high. The methods' agreement is therefore also counted without it."], "members": [{"member": "HF", "note": "Its own record lists a doubt.", "r²SCAN+rVV10": -0.46, "HSE06-D3(BJ)": -0.16, "rev-vdW-DF2": -0.29, "RPBE": 0.66}, {"member": "H₂O", "note": "Its own record lists a doubt. Its path passes a lower adduct in which the bond stays as a dative one (intermediate 2, 0.18 eV below the product in r²SCAN+rVV10 with the relay still bound, and perhaps far less without it), and like steps that are written as additions stop at that adduct.", "r²SCAN+rVV10": -0.64, "HSE06-D3(BJ)": -0.41, "rev-vdW-DF2": -0.48, "RPBE": 0.58}, {"member": "NH₃", "note": "Only a later part of the step has a saddle. In its adsorbed complex a proton is shared or has passed to a base."}, {"member": "a group of the surface", "note": "Its own record lists a doubt. Its saddle is very loose, or another motion's.", "r²SCAN+rVV10": 1.05, "HSE06-D3(BJ)": 1.24, "rev-vdW-DF2": 0.99, "RPBE": 1.49}, {"member": "none", "note": "Its own record lists a doubt.", "r²SCAN+rVV10": 0.27, "HSE06-D3(BJ)": 0.45, "rev-vdW-DF2": 0.31, "RPBE": 0.81}], "agreement": {"margin": 0.03, "all methods but RPBE": {"on_each_member's_sign": {"agree": 4, "disagree": 0}, "on_each_pair's_order": {"agree": 6, "disagree": 0}}, "all methods": {"on_each_member's_sign": {"agree": 2, "disagree": 2}, "on_each_pair's_order": {"agree": 6, "disagree": 0}}, "HSE06-D3(BJ) against r²SCAN+rVV10": {"on_each_member's_sign": {"agree": 4, "disagree": 0}, "on_each_pair's_order": {"agree": 6, "disagree": 0}, "mean_difference": 0.225, "mean_absolute_difference_as_percent_of_the_mean_size": 37.2, "mean_absolute_difference_in_changes_between_members_as_percent_of_their_mean_size": 6.9}, "rev-vdW-DF2 against r²SCAN+rVV10": {"on_each_member's_sign": {"agree": 4, "disagree": 0}, "on_each_pair's_order": {"agree": 6, "disagree": 0}, "mean_difference": 0.0775, "mean_absolute_difference_as_percent_of_the_mean_size": 17.8, "mean_absolute_difference_in_changes_between_members_as_percent_of_their_mean_size": 14.0}, "RPBE against r²SCAN+rVV10": {"on_each_member's_sign": {"agree": 2, "disagree": 2}, "on_each_pair's_order": {"agree": 6, "disagree": 0}, "mean_difference": 0.83, "mean_absolute_difference_as_percent_of_the_mean_size": 137.2, "mean_absolute_difference_in_changes_between_members_as_percent_of_their_mean_size": 50.3}}}, {"quantity": "the adsorption energy, in eV", "methods_and_checks": ["Plane-wave PAW DFT on slabs in VASP 6.6.1, with no zero-point terms. A learned potential proposed the structures, r²SCAN+rVV10 converged them, and any other method is a single point on those. Where 17 saddles from the same search were set against experiments, mostly for small molecules on silicon and metals, r²SCAN+rVV10's energy from the gas was off by 0.38 eV on average (70% of their mean size), and too low in 16. Against seven measured activation energies of eliminations from silanes, halodisilanes and germanes in the gas, r²SCAN+rVV10 with zero-point terms was off by 0.18 eV on average (8%), and missed our mark on the changes between like reactions (0.28 eV off, or about 100% of their mean size). On those molecules ωB97M-V (7%) and CCSD(T) (5%) met our marks. The highest step of one atom's removal didn't predict the measured activation energies of eight whole etches of Si and SiO₂, and missed our mark. Three of those, all by halogens or their atoms, had a stage for which no path to a stable product was found, and the other five were off by 0.8 eV on average (about 80%). These checks, and any counts of repeated searches, are from calculations in our DFT code, another code. The quickest 26 of 28 steps that were searched afresh in both codes had the same sort of outcome, though in one a search found only a part of the path. Their r²SCAN+rVV10 barriers and other energies differed by a mean 0.018 eV (under 2%), and by at most 0.05 eV but for two reaction energies (0.13 and 0.28 eV), whose searches probably found different products. The other 2 weren't compared. RPBE has no dispersion term, so can put a state that dispersion binds, as it does a large adsorbed molecule, far too high. The methods' agreement is therefore also counted without it."], "members": [{"member": "HF", "note": "Its own record lists a doubt.", "r²SCAN+rVV10": -1.54, "HSE06-D3(BJ)": -1.41, "rev-vdW-DF2": -1.47, "RPBE": -0.85}, {"member": "H₂O", "note": "Its own record lists a doubt. Its path passes a lower adduct in which the bond stays as a dative one (intermediate 2, 0.18 eV below the product in r²SCAN+rVV10 with the relay still bound, and perhaps far less without it), and like steps that are written as additions stop at that adduct.", "r²SCAN+rVV10": -1.56, "HSE06-D3(BJ)": -1.44, "rev-vdW-DF2": -1.47, "RPBE": -0.78}, {"member": "NH₃", "note": "Its own record lists a doubt. Its path starts with one bond already parted, for which no saddle was located. In its adsorbed complex a proton is shared or has passed to a base.", "r²SCAN+rVV10": -1.73, "HSE06-D3(BJ)": -1.62, "rev-vdW-DF2": -1.66, "RPBE": -0.89}, {"member": "a group of the surface", "note": "Its own record lists a doubt.", "r²SCAN+rVV10": -0.83, "HSE06-D3(BJ)": -0.76, "rev-vdW-DF2": -0.79, "RPBE": -0.48}, {"member": "none", "note": "Its own record lists a doubt.", "r²SCAN+rVV10": -0.83, "HSE06-D3(BJ)": -0.76, "rev-vdW-DF2": -0.78, "RPBE": -0.48}], "agreement": {"margin": 0.03, "all methods but RPBE": {"on_each_member's_sign": {"agree": 5, "disagree": 0}, "on_each_pair's_order": {"agree": 8, "disagree": 0, "too_close_to_tell": 2}}, "all methods": {"on_each_member's_sign": {"agree": 5, "disagree": 0}, "on_each_pair's_order": {"agree": 8, "disagree": 0, "too_close_to_tell": 2}}, "HSE06-D3(BJ) against r²SCAN+rVV10": {"on_each_member's_sign": {"agree": 5, "disagree": 0}, "on_each_pair's_order": {"agree": 8, "disagree": 0, "too_close_to_tell": 2}, "mean_difference": 0.1, "mean_absolute_difference_as_percent_of_the_mean_size": 7.7, "mean_absolute_difference_in_changes_between_members_as_percent_of_their_mean_size": 6.7}, "rev-vdW-DF2 against r²SCAN+rVV10": {"on_each_member's_sign": {"agree": 5, "disagree": 0}, "on_each_pair's_order": {"agree": 8, "disagree": 0, "too_close_to_tell": 2}, "mean_difference": 0.064, "mean_absolute_difference_as_percent_of_the_mean_size": 4.9, "mean_absolute_difference_in_changes_between_members_as_percent_of_their_mean_size": 4.7}, "RPBE against r²SCAN+rVV10": {"on_each_member's_sign": {"agree": 5, "disagree": 0}, "on_each_pair's_order": {"agree": 8, "disagree": 0, "too_close_to_tell": 2}, "mean_difference": 0.602, "mean_absolute_difference_as_percent_of_the_mean_size": 46.4, "mean_absolute_difference_in_changes_between_members_as_percent_of_their_mean_size": 55.7}}}, {"quantity": "the reaction energy, in eV", "methods_and_checks": ["Plane-wave PAW DFT on slabs in VASP 6.6.1, with no zero-point terms. A learned potential proposed the structures, r²SCAN+rVV10 converged them, and any other method is a single point on those. Where 17 saddles from the same search were set against experiments, mostly for small molecules on silicon and metals, r²SCAN+rVV10's energy from the gas was off by 0.38 eV on average (70% of their mean size), and too low in 16. Against seven measured activation energies of eliminations from silanes, halodisilanes and germanes in the gas, r²SCAN+rVV10 with zero-point terms was off by 0.18 eV on average (8%), and missed our mark on the changes between like reactions (0.28 eV off, or about 100% of their mean size). On those molecules ωB97M-V (7%) and CCSD(T) (5%) met our marks. The highest step of one atom's removal didn't predict the measured activation energies of eight whole etches of Si and SiO₂, and missed our mark. Three of those, all by halogens or their atoms, had a stage for which no path to a stable product was found, and the other five were off by 0.8 eV on average (about 80%). These checks, and any counts of repeated searches, are from calculations in our DFT code, another code. The quickest 26 of 28 steps that were searched afresh in both codes had the same sort of outcome, though in one a search found only a part of the path. Their r²SCAN+rVV10 barriers and other energies differed by a mean 0.018 eV (under 2%), and by at most 0.05 eV but for two reaction energies (0.13 and 0.28 eV), whose searches probably found different products. The other 2 weren't compared. RPBE has no dispersion term, so can put a state that dispersion binds, as it does a large adsorbed molecule, far too high. The methods' agreement is therefore also counted without it. A relay comes back unchanged, so it can't change this energy. Any differences here only show which forms of the surface and the product each case's search found."], "members": [{"member": "HF", "note": "Its own record lists a doubt.", "r²SCAN+rVV10": -0.48, "HSE06-D3(BJ)": -0.33, "rev-vdW-DF2": -0.37, "RPBE": -0.02}, {"member": "H₂O", "note": "Its own record lists a doubt. Its path passes a lower adduct in which the bond stays as a dative one (intermediate 2, 0.18 eV below the product in r²SCAN+rVV10 with the relay still bound, and perhaps far less without it), and like steps that are written as additions stop at that adduct. It's to the lowest product found. The path's own is -0.46 eV in r²SCAN+rVV10.", "r²SCAN+rVV10": -0.51, "HSE06-D3(BJ)": -0.35, "rev-vdW-DF2": -0.4, "RPBE": -0.04}, {"member": "NH₃", "note": "Its own record lists a doubt. In its adsorbed complex a proton is shared or has passed to a base.", "r²SCAN+rVV10": -0.48, "HSE06-D3(BJ)": -0.32, "rev-vdW-DF2": -0.38, "RPBE": 0.0}, {"member": "a group of the surface", "note": "Its own record lists a doubt. It's to the lowest product found. The path's own is -0.46 eV in r²SCAN+rVV10.", "r²SCAN+rVV10": -0.51, "HSE06-D3(BJ)": -0.35, "rev-vdW-DF2": -0.4, "RPBE": -0.04}, {"member": "none", "note": "Its own record lists a doubt. It's to the lowest product found. The path's own is -0.46 eV in r²SCAN+rVV10.", "r²SCAN+rVV10": -0.51, "HSE06-D3(BJ)": -0.35, "rev-vdW-DF2": -0.39, "RPBE": -0.04}], "agreement": {"margin": 0.03, "all methods but RPBE": {"on_each_member's_sign": {"agree": 5, "disagree": 0}, "on_each_pair's_order": {"agree": 0, "disagree": 0, "too_close_to_tell": 10}}, "all methods": {"on_each_member's_sign": {"agree": 3, "disagree": 0, "too_close_to_tell": 2}, "on_each_pair's_order": {"agree": 0, "disagree": 0, "too_close_to_tell": 10}}, "HSE06-D3(BJ) against r²SCAN+rVV10": {"on_each_member's_sign": {"agree": 5, "disagree": 0}, "on_each_pair's_order": {"agree": 0, "disagree": 0, "too_close_to_tell": 10}, "mean_difference": 0.158, "mean_absolute_difference_as_percent_of_the_mean_size": 31.7, "mean_absolute_difference_in_changes_between_members_as_percent_of_their_mean_size": null}, "rev-vdW-DF2 against r²SCAN+rVV10": {"on_each_member's_sign": {"agree": 5, "disagree": 0}, "on_each_pair's_order": {"agree": 0, "disagree": 0, "too_close_to_tell": 10}, "mean_difference": 0.11, "mean_absolute_difference_as_percent_of_the_mean_size": 22.1, "mean_absolute_difference_in_changes_between_members_as_percent_of_their_mean_size": null}, "RPBE against r²SCAN+rVV10": {"on_each_member's_sign": {"agree": 3, "disagree": 0, "too_close_to_tell": 2}, "on_each_pair's_order": {"agree": 0, "disagree": 0, "too_close_to_tell": 10}, "mean_difference": 0.47, "mean_absolute_difference_as_percent_of_the_mean_size": 94.4, "mean_absolute_difference_in_changes_between_members_as_percent_of_their_mean_size": null}}}]}